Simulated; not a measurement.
{"formula": "Bi3InO6", "space_group": "R-3", "property": "point defect", "of": {"defect": "Sn on In's site", "site": ["In", "3a", 0, 0, 0]}, "method": {"name": "HSE06 supercell at one k-point, with the atoms held where r²SCAN left them after a search in PBEsol, and corrected for its size", "program": "VASP 6.6.1, with our DFT code for the band gap and the permittivities, and pydefect 0.10.1 for the correction", "known_error": "Twenty donors' levels were 0.13 eV from measured ones on average, but the eight deeper than 0.1 eV were 0.3 off and the worst 1.2."}, "notes": ["Charges from +1 to −1 were calculated, in a supercell of 60 atoms whose images lie 10.3 Å apart. There, at one mean-value k-point, away from Γ, VASP relaxed twelve defect structures with PBEsol, and then, with r²SCAN, the best at each charge that the defect held. A relaxation stops, often at its first step in the second functional, once it is predicted to gain under 4 meV more in the first or 8 meV in the second, and that gain is counted. One that runs out of steps may have up to 50 meV left. The size correction (after Kumagai and Oba) uses a static permittivity of 15 to 28 by axis. Of two sites it is on the one that is lowest at a charge of +1, by 0.23 eV in PBEsol. Its other charges were started only there, and on another site its levels may differ.", "Only the nearest neighbours are listed, so longer bonds may be left out.", "In such a compound of Bi, HSE06's gap may be too wide as well as too narrow, and the levels' depths err with it.", "The remaining notes are on the crystal's structure and ground state.", "With spin–orbit coupling a gap in r²SCAN is usually too narrow, so it needn't be nearer the real one than the gap without."], "caution": "Some of these results are doubtful; see the notes after them.", "values": {"host_band_gap_eV": 3.38, "stable_charges": null, "transition_levels": [{"charges": "+1/-1", "above_valence_band_eV": null, "below_conduction_band_eV": null}]}, "structure": {"cell": {"a": 10.327, "c": 10.749}, "sites": [["Bi", "18f", 0.05, 0.2571, 0.2031], ["In", "3a", 0, 0, 0], ["In", "3b", 0, 0, 0.5], ["O", "18f", 0.0202, 0.1725, 0.8715], ["O", "18f", 0.0562, 0.2017, 0.3936]], "relaxed_in": "r²SCAN", "starting_structure": "a calculated one from the Alexandria database"}, "ground_state": {"method": "r²SCAN", "program": "our DFT code", "energy_above_hull_meV_per_atom": 59, "magnetic_order": "none"}, "notes_on_the_results": {"notes": ["VASP then ran HSE06 on three of the defect's structures and on the perfect cell, with the atoms held. Those are the states that were stable in r²SCAN or might become so, and the hybrid hasn't tested any other charge. The valence-band top is the perfect cell's highest level, moved by r²SCAN's step from its k-point to the true top, and the gap of 3.4 eV is HSE06's by our DFT code. These values leave out spin–orbit coupling, which narrows the ground state's gap by 0.23 eV.", "The study in r²SCAN has these doubts. At a charge of −1, but for the move of the conduction-band bottom to HSE06's, electrons are bound hardly more deeply than in the perfect crystal, if at all, and may lie on the host. So that charge isn't counted. Whether a charge more negative than +1 is stable isn't known, since that turns on an energy that this method can't give. The hybrid ran only on its structures, so a level beside a charge of −1 isn't settled here either.", "As the Fermi level rises through the gap, the defect's charge seems to go from +1 to −1. (+1/−1) isn't settled: at a charge of 0, the study in r²SCAN, with self-interaction taken out, traps its electron, and the hybrid binds it less than that study does, and by under 0.6 eV if at all, on a structure from that study. Whatever that state's energy, the charges +1 and −1 cross 3.04 eV above the valence-band top and 0.34 eV below the conduction-band bottom, so the donor level is at least that deep. The charge of −1 may not be stable at all, since the state at a charge of 0 may lie lower.", "Counting from the valence-band top, the study from r²SCAN's energies, in the same gap, has (+1/−1) at 2.97 eV. Not all of that study's levels are settled.", "At a charge of +1, it has 6 O at 2.09 Å, where In had 6 O at 2.18 Å. At a charge of −1, it has 5 O at 2.09 to 2.51 Å, where In had 6 O at 2.18 Å (of which 1 O is now 3.44 Å away), and one O atom has moved 1.5 Å away from the defect's site.", "These further numbers aren't settled. A state at a charge of 0 isn't counted, since a carrier is bound less than in r²SCAN with its self-interaction taken out. If it is counted, then by HSE06's own states, at +1, 0 and −1, the metastable (+1/0) lies 0.15 eV below the conduction-band bottom.", "The remaining notes are on the crystal's structure and ground state.", "Without spin–orbit coupling, a wide gap in r²SCAN of an oxide of Bi is typically within about 10% of the measured edge of absorption."]}, "run_times": {"this_property": ["Our DFT code, r²SCAN single point (20 atoms, 54 k-points): 14 s on 4 vCPUs (Intel Xeon Platinum 8488C).", "Our DFT code, HSE06 single point with band energies (20 atoms, 54 k-points, bands at 3 k-points): 2.9 min on 16 vCPUs (AMD EPYC).", "Our DFT code, r²SCAN single point with band energies (20 atoms, 81 k-points, bands at 4 k-points): 11 s on 4 vCPUs (Intel Xeon 6975P-C).", "Our DFT code, r²SCAN DFPT Γ-point phonons, permittivity and Born charges with their ground state (20 atoms, 54 k-points, further k-points of its own for the field's response): 74 s on 16 vCPUs (AMD EPYC).", "pydefect, finite-size charge corrections, 19 runs: 2 to 5 s each on 4 vCPUs, summing to 47 s.", "Its runs, timed or not, include those on the perfect crystal, and the semilocal search for the defect's structures."]}}